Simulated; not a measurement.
{"formula": "LiCu2F6", "space_group": "P4_2/mnm", "property": "altermagnetism and spin splitting", "method": {"name": "r²SCAN", "program": "dft", "known_error": "Its classing of a given order agreed with a second analysis for all 137 antiferromagnets in our tests, so it is as sure as the calculated order and structure."}, "notes": ["These values belong to the calculated collinear order, which may well not be the real one, and another order would have others.", "The remaining notes are on the crystal's structure and ground state.", "r²SCAN can choose the wrong magnetic order, or give one to a crystal that really has none."], "caution": "The crystal's structure or ground state is in some doubt; see the notes after the results.", "values": {"is_altermagnet": false, "largest_spin_moment_within_a_sphere_μB": 1.07, "best_other_order_less_best_altermagnet_meV_per_magnetic_atom": -68}, "structure": {"cell": {"a": 4.625, "c": 8.86}, "sites": [["Li", "2a", 0, 0, 0], ["Cu", "4e", 0, 0, 0.3318], ["F", "4f", 0.3101, 0.3101, 0], ["F", "8j", 0.3022, 0.3022, 0.3264]], "relaxed_in": "r²SCAN", "starting_structure": "a calculated one from the Materials Project"}, "ground_state": {"method": "r²SCAN", "program": "dft", "energy_above_hull_meV_per_atom": 0, "magnetic_order": "antiferromagnetic"}, "notes_on_the_results": {"notes": ["In the calculated order, spins are opposed in all of the Cu–Cu pairs at 2.98 Å and in half at 3.58 Å. The real crystal's pattern can be another.", "It isn't an altermagnet, since a translation takes one spin's atoms to the other's, which makes the two spins' bands the same at every k-point. Of the orders that were searched, the best altermagnet lies 68 meV per Cu higher. That compares the best order of each sort on the structure and k-points of the search's rougher runs, and so leaves out what each gains by relaxing.", "The remaining notes are on the crystal's structure and ground state.", "Learned potentials relaxed some other structures of this formula and put them higher, and DFT didn't calculate them, so one may still be lower.", "In its magnetic order, a distortion strains the crystal by up to 1.8% and shifts atoms by up to 0.02 Å, which is averaged out in the structure that is given.", "Without a U, the gap in r²SCAN of a compound with moments on an open d shell can be several times too narrow."]}}